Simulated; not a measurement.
{"formula": "PuS2Br2", "space_group": "C2/m", "property": "altermagnetism and spin splitting", "method": {"name": "r²SCAN+rVV10", "program": "dft", "known_error": "Its classing of a given order agreed with a second analysis for all 137 antiferromagnets in our tests, so it is as sure as the calculated order and structure."}, "notes": ["These values belong to the calculated collinear order, which may well not be the real one, and another order would have others.", "The values leave out spin–orbit coupling.", "The remaining notes are on the crystal's structure and ground state.", "A partly filled 5f shell has several states in r²SCAN, and a calculation can end in one that is up to 0.1 eV per atom above the lowest, with another gap and another ranking of the magnetic orders.", "The moments on plutonium are the spins alone, without the orbital moment, which opposes the spin and is usually as large or larger. The real moments on plutonium, and their order, may be quite different, or they may vanish. With five 5f electrons plutonium's real moment is about 1 μB at most, and with six it is zero, so a larger spin here doesn't mean a larger real moment.", "r²SCAN puts the filled 5f levels of plutonium too high and the empty ones too low, so the real gap may be much wider than r²SCAN's, as it was by 1.5 to 2 eV in our tests of three dioxides.", "r²SCAN+rVV10 can choose the wrong magnetic order, or give one to a crystal that really has none."], "caution": "The crystal's structure or ground state is in some doubt; see the notes after the results.", "structure": {"cell": {"a": 7.147, "b": 12.669, "c": 6.976, "beta": 111.66}, "sites": [["Pu", "4g", 0, 0.1478, 0], ["S", "4i", 0.1169, 0, 0.3113], ["S", "4i", 0.3051, 0, 0.1516], ["Br", "8j", 0.2618, 0.3068, 0.249]], "relaxed_in": "r²SCAN+rVV10", "starting_structure": "a calculated one from the Alexandria database"}, "values": {"is_altermagnet": false, "largest_spin_moment_within_a_sphere_μB": 4.15}, "ground_state": {"method": "r²SCAN+rVV10", "program": "dft", "energy_above_hull_meV_per_atom": 22, "magnetic_order": "antiferromagnetic", "kind_of_order_is_decided_in_this_method": false}, "notes_on_the_results": {"notes": ["In the calculated order, spins are parallel out to 4.41 Å, and opposed in all of the Pu–Pu pairs at 6.98 Å and in all at 7.05 Å. The real crystal's pattern can be another.", "It isn't an altermagnet, since a translation takes one spin's atoms to the other's, which makes the two spins' bands the same at every k-point. None of the orders that were searched is one.", "The remaining notes are on the crystal's structure and ground state.", "The magnetic order is undecided, since the lowest states are too close to rank with confidence."]}}